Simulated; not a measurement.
{"material": "amorphous SiO₂/largely crystalline HfO₂ with an oxide layer of 50% Nb and 50% Sn", "family": "dipole layers between amorphous silica and largely crystalline hafnia", "design": {"dopant": "Sn", "codopant": "Nb", "share": 50}, "added_cations_1e14_per_cm2": {"Nb": 3.63, "Sn": 3.63}, "method": "Learned potentials made this structure. NEP89 quenched the two films, and PET-MAD relaxed them, and then, with every mass set to 25 u, melted the middle of the stack at 5000 K, held it at 3200 K for 4.5 ps, cooled it to 1400 K in 9 ps and then to 100 K, and relaxed it. r²SCAN at 500 eV (PAW, Γ point, dipole correction) then relaxed it for up to 12 steps, towards 0.12 eV/Å. Atoms tagged 0 stayed where the potentials put them, and those tagged 2 moved as one body. The undoped stacks' and crystalline oxides' values were calculated beforehand in the DFT code, with the same PAW files. A threshold shift is the vacuum step of a blank, which is the same stack with a layer of HfO₂, less this stack's.", "check_against_measurements": "This method missed its check: for six elements, differences between mean shifts were 0.32 V off, where 0.25 was allowed and predicting no change gives 0.44. That supports a large change's direction, and not its size. The other quantities are unchecked. No measured shift was compared for Nb. No measured shift was compared for Sn.", "limits": "There is no silicon channel, gate metal or fixed charge, and the layer was put at the interface by hand. The potentials have no explicit long-range electrostatics. PET-MAD's energies favour large dipoles more than r²SCAN's do, so it probably exaggerates differences between layers. The slab's free faces can set its gap. The melt's height is fixed by an assumed volume for each oxide, which the added thickness mostly repeats.", "note": "This is one small glass. Its step scatters from glass to glass by 0.6 to 1.2 V, depending on the layer, so only the mean of many is a prediction. A state's shares are as the DFT code divides it among the atoms, and another division would give other shares.", "zero_of_the_shifts": "The blank only adds HfO₂ to HfO₂, which should shift nothing, yet its vacuum step lies 0.26 ± 0.05 V from that of the stack with no layer, for an unknown cause. So the zero of these shifts is unsure by about that much, and those from the blank were mostly more negative than the measured ones. This layer's mean shift is negative from the blank and positive from the stack with no layer, so the calculation doesn't show which way it moves a threshold.", "threshold_shift_of_all_cells_V": {"mean": -0.095, "standard_error": 0.073, "cells": 119, "mean_from_the_stack_with_no_layer": 0.182}, "r2SCAN": {"vacuum_step_hafnia_less_silica_eV": -2.179, "slab_gap_eV": 2.223, "highest_filled_state_shares": {"O": 0.94, "Si": 0.03, "Hf": 0.0, "Sn": 0.01, "Nb": 0.02}, "lowest_empty_state_shares": {"O": 0.5, "Si": 0.01, "Hf": 0.04, "Sn": 0.43, "Nb": 0.01}, "threshold_shift_V": 0.251, "largest_force_left_eV_per_angstrom": 1.613, "dopants": {"Nb": {"effective_coordination_number": 4.25, "oxygen_bond_angstrom": 1.893, "share_of_its_oxygens_on_Si": 0.33, "share_of_its_oxygens_on_Hf": 0.33}, "Sn": {"effective_coordination_number": 4.78, "oxygen_bond_angstrom": 1.99, "share_of_its_oxygens_on_Si": 0.39, "share_of_its_oxygens_on_Hf": 0.28}}, "Si_O_Si_bridges": 42, "oxygens_on_one_Si": 12, "O_O_bonds": 0}, "structure_from_the_learned_potentials": {"cell_angstrom": [10.5, 10.5, 30.0], "elements": "O O O O Si O O Si Si Si O O Si O O O O Si Si O O O O O Si Si O Si O O O O O Si Si Si O Si Si Si Si O O O O O O Si O O O O O O O O O O Si Si Si O O Si O O Si O O O Si O O O O O Hf O O Hf O O O O Hf O O O O O O O Hf O Hf O Hf O O Hf O O Hf Hf Hf Hf O Hf Hf O O Hf O O Hf O O O O O O Hf Hf O Hf O O O O O Hf Hf Hf O O Hf O Hf O O Hf O O O O O O O Sn Nb Sn O O Sn O Nb O O Nb O O O Sn O O O O Nb O O", "tags": "10110100000110001001000101100101011111111000110110010101111011101001000121111222212212211111221112221112111221121212212121112112121222221221122211111111111111111111111111", "positions_angstrom": [[1.805, 6.501, 10.807], [8.428, 9.501, 7.609], [1.264, 2.435, 9.783], [3.091, 3.95, 13.913], [6.46, 1.243, 6.132], [4.965, 8.785, 14.343], [7.334, 5.438, 5.85], [0.918, 10.482, 6.647], [5.293, 10.36, 8.377], [8.407, 6.592, 6.308], [3.147, 2.494, 6.216], [7.475, 4.262, 11.41], [7.502, 8.272, 11.415], [2.041, 4.934, 6.186], [6.105, 4.55, 8.099], [6.341, 0.931, 7.725], [5.154, 10.402, 9.978], [0.314, 2.493, 8.459], [7.405, 8.448, 8.304], [2.002, 9.666, 10.176], [0.814, 1.424, 7.369], [8.409, 8.034, 5.477], [5.873, 8.886, 7.916], [5.056, 5.053, 10.483], [0.693, 5.272, 7.054], [8.946, 9.389, 13.81], [5.595, 5.252, 13.176], [3.574, 0.929, 6.261], [9.287, 2.164, 8.853], [5.12, 2.602, 9.576], [3.861, 0.274, 7.736], [1.64, 0.95, 12.041], [2.281, 0.068, 5.749], [0.586, 9.389, 9.422], [1.564, 4.385, 13.528], [8.652, 5.397, 11.587], [6.058, 8.649, 11.979], [0.538, 6.459, 9.803], [9.082, 1.273, 10.205], [4.667, 8.688, 12.784], [2.237, 9.966, 11.755], [7.872, 6.982, 7.8], [10.147, 10.115, 5.698], [5.003, 0.852, 5.463], [7.787, 6.403, 15.139], [10.43, 7.955, 9.766], [0.218, 3.897, 7.718], [5.859, 4.433, 11.791], [0.787, 4.054, 17.576], [9.927, 5.966, 6.282], [1.153, 6.205, 8.281], [3.78, 7.367, 12.391], [7.592, 0.254, 5.472], [1.564, 8.642, 12.47], [3.555, 4.084, 8.226], [7.594, 0.968, 10.558], [1.674, 6.026, 13.336], [5.574, 3.565, 15.75], [0.916, 2.26, 11.377], [6.264, 4.364, 6.468], [2.182, 7.124, 12.263], [10.01, 10.463, 9.933], [9.834, 5.496, 10.414], [4.898, 4.13, 9.14], [9.805, 2.066, 11.446], [6.743, 2.852, 6.018], [3.355, 4.049, 6.601], [5.285, 2.976, 12.187], [0.94, 9.397, 7.851], [4.732, 4.597, 5.912], [8.635, 9.6, 6.0], [7.596, 8.638, 9.871], [4.546, 9.517, 22.722], [10.242, 8.693, 14.473], [7.718, 6.703, 11.524], [3.112, 2.915, 18.702], [9.758, 4.336, 18.955], [7.315, 0.771, 24.482], [2.017, 9.516, 22.516], [0.775, 2.518, 24.104], [7.314, 7.773, 24.493], [5.966, 0.846, 20.326], [7.314, 4.266, 24.488], [4.871, 4.272, 24.53], [4.599, 7.749, 18.701], [4.871, 7.766, 24.533], [4.55, 2.52, 22.717], [0.471, 6.258, 18.742], [5.895, 4.239, 20.739], [5.988, 3.074, 18.502], [8.455, 4.171, 20.779], [3.32, 9.244, 18.84], [6.02, 2.518, 24.111], [9.793, 9.517, 22.725], [7.204, 3.07, 16.882], [8.445, 2.463, 18.616], [7.088, 2.527, 20.318], [4.873, 0.77, 24.533], [7.266, 6.026, 22.533], [6.018, 9.517, 24.114], [3.242, 7.664, 20.9], [0.354, 9.673, 19.378], [9.596, 0.629, 18.744], [0.769, 6.018, 24.107], [1.982, 2.606, 20.343], [2.107, 9.382, 20.359], [8.524, 0.842, 20.838], [3.432, 7.768, 23.002], [6.014, 6.019, 24.114], [0.42, 1.972, 19.355], [5.762, 8.358, 17.27], [8.679, 7.77, 23.015], [8.049, 3.246, 14.641], [7.264, 9.519, 22.529], [7.028, 6.031, 20.381], [4.549, 6.02, 22.714], [10.127, 4.272, 24.535], [0.023, 6.235, 15.769], [2.068, 7.771, 24.48], [6.471, 0.948, 13.072], [9.795, 6.021, 22.721], [1.834, 6.076, 20.405], [7.02, 9.718, 20.47], [2.775, 0.772, 20.869], [3.435, 4.269, 22.998], [8.362, 7.786, 20.948], [0.702, 4.334, 20.438], [2.021, 2.52, 22.516], [5.927, 8.002, 20.218], [2.068, 4.265, 24.473], [4.525, 4.329, 19.211], [3.436, 0.768, 22.999], [8.682, 4.27, 23.013], [10.128, 0.769, 24.533], [9.797, 2.522, 22.721], [0.773, 9.516, 24.106], [0.69, 7.699, 20.756], [8.685, 0.769, 23.01], [2.068, 0.766, 24.47], [3.121, 6.065, 18.717], [9.659, 7.846, 19.385], [2.018, 6.024, 22.52], [10.126, 7.766, 24.537], [7.27, 2.524, 22.527], [7.278, 1.221, 16.157], [4.894, 6.387, 15.568], [8.537, 6.035, 19.089], [8.713, 4.396, 16.864], [5.765, 1.43, 11.07], [0.197, 8.793, 16.31], [2.15, 2.748, 16.7], [3.786, 9.992, 12.267], [3.053, 4.69, 16.341], [1.622, 5.897, 17.06], [5.705, 5.912, 18.811], [9.208, 5.158, 15.029], [9.457, 8.016, 17.318], [9.254, 0.508, 13.856], [7.687, 1.435, 14.327], [0.475, 3.989, 14.64], [8.68, 8.971, 12.284], [1.319, 3.616, 12.119], [6.334, 7.865, 15.465], [9.299, 5.304, 13.063], [3.236, 4.346, 20.869], [8.273, 9.549, 18.946], [7.665, 9.244, 14.787], [4.591, 4.776, 14.783], [1.807, 7.928, 16.745], [10.392, 0.069, 16.908]]}, "structure_after_r2SCAN": {"cell_angstrom": [10.5, 10.5, 30.0], "elements": "O O O O Si O O Si Si Si O O Si O O O O Si Si O O O O O Si Si O Si O O O O O Si Si Si O Si Si Si Si O O O O O O Si O O O O O O O O O O Si Si Si O O Si O O Si O O O Si O O O O O Hf O O Hf O O O O Hf O O O O O O O Hf O Hf O Hf O O Hf O O Hf Hf Hf Hf O Hf Hf O O Hf O O Hf O O O O O O Hf Hf O Hf O O O O O Hf Hf Hf O O Hf O Hf O O Hf O O O O O O O Sn Nb Sn O O Sn O Nb O O Nb O O O Sn O O O O Nb O O", "tags": "10110100000110001001000101100101011111111000110110010101111011101001000121111222212212211111221112221112111221121212212121112112121222221221122211111111111111111111111111", "positions_angstrom": [[2.025, 6.587, 10.765], [8.428, 9.501, 7.609], [1.312, 2.386, 9.754], [3.544, 4.215, 13.588], [6.46, 1.243, 6.132], [4.881, 9.22, 14.281], [7.334, 5.438, 5.85], [0.918, 10.482, 6.647], [5.293, 10.36, 8.377], [8.407, 6.592, 6.308], [3.147, 2.494, 6.216], [7.687, 4.619, 11.19], [7.565, 8.417, 11.462], [2.041, 4.934, 6.186], [6.105, 4.55, 8.099], [6.341, 0.931, 7.725], [5.181, 10.378, 9.971], [0.314, 2.493, 8.459], [7.405, 8.448, 8.304], [1.955, 9.663, 10.153], [0.814, 1.424, 7.369], [8.409, 8.034, 5.477], [5.873, 8.886, 7.916], [5.126, 5.041, 10.511], [0.693, 5.272, 7.054], [8.717, 10.139, 13.716], [5.907, 5.537, 13.067], [3.574, 0.929, 6.261], [9.287, 2.164, 8.853], [4.987, 2.621, 9.697], [3.861, 0.274, 7.736], [1.615, 0.885, 12.067], [2.281, 0.068, 5.749], [0.546, 9.395, 9.399], [1.936, 4.298, 13.391], [8.933, 5.554, 11.62], [6.045, 8.401, 12.031], [0.7, 6.503, 9.809], [9.087, 1.291, 10.198], [4.661, 8.73, 12.786], [2.173, 9.9, 11.719], [7.872, 6.982, 7.8], [10.147, 10.115, 5.698], [5.003, 0.852, 5.463], [7.64, 7.054, 14.947], [10.475, 7.944, 9.812], [0.218, 3.897, 7.718], [6.146, 4.614, 11.727], [0.657, 4.734, 17.313], [9.927, 5.966, 6.282], [1.153, 6.205, 8.281], [3.779, 7.289, 12.77], [7.592, 0.254, 5.472], [1.537, 8.573, 12.479], [3.555, 4.084, 8.226], [7.597, 1.076, 10.592], [1.617, 5.914, 13.258], [5.373, 4.354, 15.842], [0.96, 2.199, 11.334], [6.264, 4.364, 6.468], [2.208, 7.092, 12.302], [9.96, 10.444, 9.931], [10.127, 5.484, 10.515], [4.898, 4.13, 9.14], [9.857, 2.089, 11.41], [6.743, 2.852, 6.018], [3.355, 4.049, 6.601], [6.008, 3.083, 12.325], [0.94, 9.397, 7.851], [4.732, 4.597, 5.912], [8.635, 9.6, 6.0], [7.57, 8.616, 9.886], [4.476, 10.119, 22.381], [10.196, 9.707, 14.252], [8.302, 7.016, 11.784], [2.953, 3.393, 18.127], [9.595, 4.908, 18.705], [7.245, 1.372, 24.141], [1.948, 10.117, 22.175], [0.705, 3.119, 23.763], [7.245, 8.375, 24.153], [5.895, 1.383, 20.061], [7.245, 4.868, 24.147], [4.802, 4.873, 24.19], [4.464, 8.324, 18.544], [4.802, 8.367, 24.192], [4.481, 3.121, 22.376], [0.428, 6.959, 18.373], [5.798, 4.844, 20.403], [5.828, 3.538, 18.27], [8.359, 4.749, 20.424], [3.151, 9.807, 18.451], [5.95, 3.12, 23.77], [9.724, 10.118, 22.384], [7.065, 3.453, 16.602], [8.278, 2.969, 18.294], [6.947, 3.066, 20.033], [4.803, 1.371, 24.192], [7.196, 6.628, 22.192], [5.949, 10.119, 23.773], [3.197, 8.252, 20.524], [0.338, 10.309, 19.036], [9.524, 1.264, 18.566], [0.7, 6.62, 23.766], [1.88, 3.217, 20.05], [2.04, 9.994, 20.034], [8.461, 1.417, 20.506], [3.362, 8.369, 22.661], [5.945, 6.62, 23.773], [0.225, 2.732, 19.174], [5.744, 9.073, 17.268], [8.609, 8.371, 22.674], [7.665, 3.836, 14.589], [7.195, 10.121, 22.188], [6.973, 6.632, 20.077], [4.479, 6.621, 22.373], [10.058, 4.873, 24.194], [-0.068, 6.386, 15.375], [1.998, 8.372, 24.139], [6.007, 0.738, 12.857], [9.725, 6.623, 22.38], [1.755, 6.701, 20.063], [6.959, 10.249, 20.137], [2.681, 1.408, 20.491], [3.365, 4.87, 22.658], [8.306, 8.402, 20.603], [0.615, 5.014, 20.121], [1.952, 3.122, 22.175], [5.842, 8.533, 20.012], [1.999, 4.866, 24.132], [4.507, 4.919, 18.839], [3.367, 1.37, 22.658], [8.613, 4.871, 22.673], [10.058, 1.371, 24.192], [9.728, 3.123, 22.38], [0.704, 10.117, 23.765], [0.616, 8.322, 20.432], [8.616, 1.37, 22.67], [1.998, 1.367, 24.129], [3.023, 6.64, 18.33], [9.614, 8.487, 19.043], [1.949, 6.626, 22.179], [10.056, 8.368, 24.197], [7.201, 3.125, 22.186], [6.624, 1.686, 15.641], [4.958, 7.0, 15.51], [8.492, 6.672, 18.778], [8.515, 4.918, 16.708], [5.743, 1.431, 11.027], [0.281, 9.784, 16.039], [2.028, 3.728, 16.451], [3.738, 9.871, 12.095], [2.84, 5.464, 15.85], [1.479, 6.694, 16.69], [5.628, 6.49, 18.493], [8.813, 5.661, 14.895], [9.62, 8.785, 16.934], [8.726, 1.285, 13.702], [7.033, 2.044, 13.866], [1.224, 3.451, 14.678], [8.48, 9.536, 12.258], [1.487, 3.526, 12.073], [6.286, 8.558, 15.49], [9.425, 5.204, 13.137], [3.159, 4.877, 20.437], [8.251, 10.138, 18.617], [7.618, 9.768, 14.824], [4.692, 5.468, 14.556], [1.773, 8.609, 16.196], [10.498, 1.05, 16.71]]}, "run_times": ["melt and quench of 2 cells with the learned potential PET-MAD, 64 runs (170 atoms): 2,131 to 8,545 s each on 4 vCPUs (AMD EPYC, Intel Xeon).", "r²SCAN relaxation, 128 runs (170 atoms): 104 to 881 s each on 16 vCPUs (AMD EPYC, Intel Xeon).", "HSE06 single point, 3 runs (170 atoms): 659 to 1,040 s each on 16 vCPUs (AMD EPYC, Intel Xeon)."]}